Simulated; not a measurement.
{"formula": "KTl2CrCl6", "space_group": "P2_1/c", "property": "Bader charges", "method": {"name": "r²SCAN+U+rVV10 (U = 1 eV on Cr), with Bader's analysis of the density", "program": "our DFT code", "known_error": "In our tests on over 100 crystals, our DFT code's and VASP's mean charges of an element differed by 0.01 e in the median, and by about 0.3 e at most, in perchlorates, where our DFT code's match a calculation with all the electrons."}, "notes": ["A Bader charge is not an oxidation state: in a salt it's usually smaller, and in an alloy it also counts how the atoms share the space.", "Our own script averages the atoms' charges, and gives any maximum of the density on a bond between two like atoms of a non-metal or metalloid to those atoms.", "The values leave out spin–orbit coupling.", "The remaining notes are on the crystal's structure and ground state.", "In our tests on five chlorides and bromides, the gap in r²SCAN with a U was up to 1.5 eV too narrow.", "r²SCAN+U+rVV10 can choose the wrong magnetic order, or give one to a crystal that really has none."], "caution": "The crystal's structure or ground state is in some doubt; see the notes after the results.", "values": {"mean_charges_e": {"K": 0.85, "Tl": 0.77, "Cr": 1.68, "Cl": -0.68}, "mean_basin_volumes_Å3": {"K": 19.9, "Tl": 31.4, "Cr": 9.1, "Cl": 30.3}}, "structure": {"cell": {"a": 6.846, "b": 7.754, "c": 12.205, "beta": 122.21}, "sites": [["K", "2a", 0, 0, 0], ["Tl", "4e", 0.2151, 0.0758, 0.7486], ["Cr", "2d", 0.5, 0, 0.5], ["Cl", "4e", 0.1776, 0.1565, 0.4685], ["Cl", "4e", 0.2933, 0.738, 0.4511], ["Cl", "4e", 0.37, 0.0329, 0.2792]], "relaxed_in": "r²SCAN+U+rVV10 (U = 1 eV on Cr)", "starting_structure": "a calculated one from the Alexandria database"}, "ground_state": {"method": "r²SCAN+U+rVV10", "program": "our DFT code", "energy_above_hull_meV_per_atom": 23, "magnetic_order": "ferromagnetic", "kind_of_order_is_decided_in_this_method": false}, "notes_on_the_results": {"notes": ["The remaining notes are on the crystal's structure and ground state.", "The magnetic order is undecided, since the lowest states are too close to rank with confidence.", "The gap depends on the order: in r²SCAN+U+rVV10 and on the same k-points, another state, with opposed spins and no net moment, has a gap that is 0.11 eV wider."]}, "run_times": {"this_property": ["Our DFT code, r²SCAN+U+rVV10 single point with Bader charges (20 atoms, 72 k-points, spin-polarised): 81 s on 16 vCPUs (Intel Xeon)."]}}